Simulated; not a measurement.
{"fragment": "CH3O", "formula": "CH3O", "covered_by": "acac*, 4 in the cell, or 2.5 a nm²", "abbreviations": {"acac": "acetylacetonate, C5H7O2"}, "face": "Ru(0001)", "about": "Part of a network of reactions for the thermal atomic layer deposition of Ru on itself. The slab was cut from the crystal at rev-vdW-DF2's lattice (a = 2.711, c = 4.276 Å), and is 6.4 Å thick, with its lowest 50% of atoms held. In rev-vdW-DF2's tests of this slab with Cl, CO and an adatom, a finer k-mesh than the energies' moved an energy of adsorption by up to 0.01 eV (0.5%), a wider cell (where the site was the same) by 0.01 eV (0.6%), and more held layers by 0.07 eV (3.3%), where the percentages are of those energies' mean size.", "method": "Plane-wave PAW DFT in our DFT code. rev-vdW-DF2 made the structures and vibrations, from starts that learned potentials proposed, and r²SCAN+rVV10, optB88-vdW and RPBE are single points on those structures. optB88-vdW is close kin to rev-vdW-DF2, so their agreement shows little. RPBE has no dispersion, so it binds large fragments too weakly, to the slab and to each other. A star marks what is adsorbed. Energies are electronic, with no zero-point energy unless they say so. PET-MAD ran with D3 dispersion. The slab is Ru100, with its lowest 50 atoms held, in a cell of 1.59 nm² by 25 Å, with a dipole correction. Its k-mesh is 2×2 shifted for structures and 3×3 shifted for energies, which are extrapolated from a Gaussian smearing of 0.2 eV. Each energy had a search for lower electronic states. rev-vdW-DF2's also tested for a magnet, and the other methods have spin only where it found one. In a bond or a structure the slab's atoms are marked (s) and the layer's (l), and z is from the slab's highest atom under the layer alone. Atoms count as bonded within 1.22 times the sum of their covalent radii plus 0.1 Å, and hollows of different stacking aren't told apart. Wavenumbers are with the slab held still, so by the reduced mass the stretch of a bond to one of its atoms is too low, by up to about half where that atom is much the lighter. The layer is held still too, so the stretch of a heavy atom's bond to one of its light atoms can be several times too low. The layer's copies are spectators, and whatever the equation names is added to them. Every structure has that same count, which stay whole on the slab but are arranged anew, and its energy is taken against the layer alone, as its own search arranged it, which needn't be the lowest way. What is added can squeeze the spectators into the rest of a small cell, which can cost more than on a wide face at this coverage. Only a metal atom that is added, bare or in a complex, may bond to spectators, and not if one of its ligands is their like. Any other bond to one counts as another species, and so as another step. Whether such a layer would form, or last at a process's temperature, isn't tested here.", "the_layer_alone_in_rev-vdW-DF2": {"copies_by_their_bonds": {"C to 1 Ru (×2); O to 1 Ru (×2)": 2, "C to 1 Ru (×3); O to 1 Ru; O to 2 Ru": 1, "C to 1 Ru; H to 1 Ru (×2); O to 1 Ru (×2)": 1}}, "known_errors": ["Against 9 binding energies of H, O and small molecules on Ru, Rh and Ir, derived from measurements, the mean absolute error was 0.33 eV (29% of the mean size) in rev-vdW-DF2, 0.49 (43%) in r²SCAN+rVV10, 0.33 (29%) in optB88-vdW and 0.29 (25%) in RPBE. In rev-vdW-DF2, all of them were too strong. RPBE's error is mostly that of NH₃ and two alkanes, which it binds too weakly or not at all. In rev-vdW-DF2, 7 differences between them of over 0.2 eV (0.61 on average) were 25% off, and 100% had the right sign. So rev-vdW-DF2 missed our pass mark (0.2 eV and 25%, with differences under 50% off and 85% right in sign). Trends between faces are barely tested. No measured case had a halogen, a precursor or a large ligand, or was on Mo or a compound.", "That check is of clean faces. Among spectators only two values were checked, water's binding among O on Ru and CO's barrier to burning among O on Rh (with 0.44 of a layer, against the measured 0.5), and the mean absolute error was 0.18 eV (20% of the mean size) in rev-vdW-DF2, 0.33 (37%) in r²SCAN+rVV10, 0.18 (21%) in optB88-vdW and 0.27 (30%) in RPBE. These are too few for a pass.", "A lower arrangement may exist. A fragment that is no step's reactant has seldom had such a start.", "Of 161 random states and tops on covered faces, a search twice as long from another seed found one lower by over 0.1 eV for 29 (18%), by 1.12 eV at most, and only a higher one for 25. It found one for 1 of the 2 that had none.", "In 14 random cases with no spin in the narrower cells, VASP's r²SCAN+rVV10 gave the saddles' heights over their two ends within 0.008 eV of this program's on average (1.0% of their mean size), and 0.04 eV at worst."], "search": "The learned potential PET-MAD relaxed 73 starts, and then 32 changes to the lowest. Some were set aside, as a spectator broke up (10 starts); it bonded to a spectator (6 starts); it broke up (2 starts). Another learned potential relaxed the lowest again. DFT relaxed 4 of the proposed structures.", "reaction": "CH4(g) + H2O(g) → CH3O* + 1.5 H2(g)", "its_energy_eV": {"covered": {"rev-vdW-DF2": 0.51, "r²SCAN+rVV10": 0.51, "optB88-vdW": 0.31, "RPBE": 1.54, "range": "1.23 eV, 171% of their mean size (0.20 eV without RPBE)", "signs": "agree"}, "clean": {"rev-vdW-DF2": 0.34, "r²SCAN+rVV10": 0.32, "optB88-vdW": 0.28, "RPBE": 1.18}}, "rise_from_the_clean_face_eV": {"rev-vdW-DF2": 0.16, "r²SCAN+rVV10": 0.19, "optB88-vdW": 0.04, "RPBE": 0.36, "range": "0.32 eV, 171% of their mean size (0.15 eV without RPBE)", "signs": "agree"}, "in_rev-vdW-DF2": {"bonded": "O to 3 Ru", "bonded_on_the_clean_face": "O to 3 Ru", "bonds_to_the_slab_Å": {"O5–Ru(s)": [2.16, 2.2, 2.33]}, "own_bonds_Å": {"C1–H2": 1.1, "C1–H3": 1.1, "C1–H4": 1.1, "C1–O5": 1.42}, "bader_charge_e": -0.53, "bader_charges_e": {"C1": 0.49, "H2": -0.01, "H3": 0.01, "H4": 0.02, "O5": -1.05}, "work_function_eV": {"the_layer_alone": 3.63, "with_it": 3.49}, "wavenumbers_cm-1": "99 153 195 235 278 314 992 1116 1120 1398 1426 1436 2882 2947 2962", "to_the_nearest_spectators_Å": ["H2–H(l) 2.06", "H4–H(l) 2.22", "H3–H(l) 2.44"], "structure_Å": "C1 0.00 0.00 2.84; H2 -0.14 0.91 3.46; H3 -0.69 -0.78 3.20; H4 1.04 -0.35 2.96; O5 -0.26 0.29 1.47; Ru(s) -0.37 -1.15 -0.14; Ru(s) -1.72 1.15 -0.13; Ru(s) 0.97 1.14 -0.14; H(l) -0.86 2.65 2.63; H(l) 1.17 -2.52 2.52; H(l) -2.90 -1.01 2.20"}, "notes": ["Some of the clean face's values are from a cell of another width."], "run_times": ["a search for a fragment's layers with the learned potential PET-MAD (226 atoms): 8,138 s on 16 vCPUs (AMD EPYC).", "anneals by molecular dynamics, and relaxations with a learned potential, and not DFT (156 atoms): 108 s on one shared H100.", "relaxations with a learned potential, and not DFT, 2 runs (156 to 161 atoms): 2 to 3 s each on one shared H100.", "rev-vdW-DF2 relaxation of a slab in our DFT code, 8 runs (156 to 161 atoms): 280 to 1,219 s each on 16 vCPUs (AMD EPYC, Intel Xeon).", "a run of our DFT code that needed more memory (156 atoms): 382 s on 16 vCPUs (AMD EPYC).", "rev-vdW-DF2 single point on a slab in our DFT code, with a search for lower electronic states (156 atoms): 546 s on 32 vCPUs (AMD EPYC).", "a search for a fragment's poses with the learned potential PET-MAD (105 atoms): 223 s on 16 vCPUs (Intel Xeon).", "a search for a fragment's poses among spectators with the learned potential PET-MAD (161 atoms): 1,052 s on 16 vCPUs (Intel Xeon).", "rev-vdW-DF2 single point on a slab in our DFT code, with a search for lower electronic states, 3 runs (156 to 161 atoms): 96 to 1,540 s each on 16 vCPUs (AMD EPYC, Intel Xeon).", "r²SCAN+rVV10 single point on a slab in our DFT code, with a search for lower electronic states, 2 runs (156 to 161 atoms): 575 to 818 s each on 16 vCPUs (AMD EPYC, Intel Xeon).", "optB88-vdW single point on a slab in our DFT code, with a search for lower electronic states, 2 runs (156 to 161 atoms): 149 to 174 s each on 16 vCPUs (AMD EPYC, Intel Xeon).", "RPBE single point on a slab in our DFT code, with a search for lower electronic states, 2 runs (156 to 161 atoms): 143 to 162 s each on 16 vCPUs (AMD EPYC, Intel Xeon).", "rev-vdW-DF2 force constants of an adsorbate by finite differences in our DFT code (161 atoms): 1,104 s on 16 vCPUs (AMD EPYC)."]}